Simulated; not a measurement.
{"formula": "C6H22BiCl6N3O", "space_group": "P-1", "property": "relaxed structure and formation energy", "method": {"name": "r²SCAN+rVV10", "program": "our DFT code", "known_error": "On molecular and organic crystals with hydrogen in our tests, none with a Hubbard U, it put 14 formation energies 0.1 eV per atom below their measured enthalpies, and made volumes 5% too small, on average. Its competing phases and elements may have used any of our builds. Put on one zero, their energies agreed within 0.13 meV per atom in nine of ten, but about one magnetic run in fifty ended in another state."}, "notes": ["DFT took every step of the relaxation. No distortion of lower symmetry was looked for, except any that an order of spins or orbitals brings, so the crystal may be unstable against one.", "The values with spin–orbit coupling rest on a further run, with no atom moved. All the others leave it out. In our tests on six compounds, our DFT code and VASP differed by 0.01 eV per atom on average in the coupling's effect on the formation energy.", "The hull is built from a list of measured and predicted phases of these elements, in the same method. Most of those were relaxed by a learned potential and then loosely by DFT, which in a few left the potential's cell as it was.", "Without spin–orbit coupling, which lowers free atoms of Tl, Pb, Bi and Po, the cohesive energy is too high.", "The formation energy leaves out zero-point energy, which matters with so much hydrogen, and in our tests those of compounds rich in N–H bonds lay 0.06 to 0.19 eV per atom below their measured enthalpies.", "The cohesive energy is relative to free atoms, and not to free molecules.", "An organic compound can lie far above the hull and still keep, since its bonds change only over high barriers.", "The groups are judged by their atoms' distances, and leave out bonds to metals.", "A label such as N1 counts that element's sites, in the structure's order.", "Our list of phases has no other structure of this formula, so none was compared.", "In a crystal of molecules, the gap in r²SCAN+rVV10 was typically 35 to 45% narrower than by G₀W₀ in our tests.", "With spin–orbit coupling a gap in r²SCAN+rVV10 is usually too narrow, so it needn't be nearer the real one than the gap without."], "caution": "Some of these results are doubtful; see the notes after them.", "structure": {"cell": {"a": 7.422, "b": 10.697, "c": 12.002, "alpha": 93.88, "beta": 108.86, "gamma": 107.47}, "sites": [["N", "2i", 0.2436, 0.2177, 0.3812], ["N", "2i", 0.3688, 0.737, 0.8377], ["N", "2i", 0.4848, 0.2497, 0.7739], ["H", "2i", 0.0813, 0.3598, 0.7546], ["H", "2i", 0.1207, 0.2752, 0.8543], ["H", "2i", 0.125, 0.2342, 0.3998], ["H", "2i", 0.1939, 0.1903, 0.29], ["H", "2i", 0.1753, 0.1437, 0.5752], ["H", "2i", 0.1733, 0.0152, 0.3884], ["H", "2i", 0.2146, 0.7726, 0.9467], ["H", "2i", 0.2034, 0.67, 0.1292], ["H", "2i", 0.2361, 0.5452, 0.9559], ["H", "2i", 0.2429, 0.6603, 0.7807], ["H", "2i", 0.3044, 0.029, 0.5988], ["H", "2i", 0.3255, 0.5517, 0.1689], ["H", "2i", 0.3643, 0.3059, 0.4053], ["H", "2i", 0.3752, 0.8225, 0.8027], ["H", "2i", 0.353, 0.2705, 0.7679], ["H", "2i", 0.3645, 0.7924, 0.3368], ["H", "2i", 0.435, 0.1051, 0.431], ["H", "2i", 0.4816, 0.8451, 0.0108], ["H", "2i", 0.4684, 0.1594, 0.8016], ["H", "2i", 0.4976, 0.7166, 0.8422], ["H", "2i", 0.48, 0.6702, 0.3745], ["H", "2i", 0.5021, 0.6137, 0.0233], ["Bi", "1a", 0, 0, 0], ["Bi", "1g", 0, 0.5, 0.5], ["C", "2i", 0.2944, 0.107, 0.4404], ["C", "2i", 0.3093, 0.1243, 0.5698], ["C", "2i", 0.3374, 0.6445, 0.1348], ["C", "2i", 0.3561, 0.7551, 0.9584], ["C", "2i", 0.3615, 0.6326, 0.0142], ["C", "2i", 0.5, 0.2332, 0.6532], ["O", "2i", 0.1377, 0.2908, 0.779], ["Cl", "2i", 0.0642, 0.4801, 0.2906], ["Cl", "2i", 0.1358, 0.77, 0.5407], ["Cl", "2i", 0.165, 0.9848, 0.8298], ["Cl", "2i", 0.1699, 0.2718, 0.0555], ["Cl", "2i", 0.3262, 0.9862, 0.1775], ["Cl", "2i", 0.3886, 0.5238, 0.6266]], "relaxed_in": "r²SCAN+rVV10", "before_relaxation": {"source": "a measured one from the Crystallography Open Database", "space_group": "P-1", "cell": {"a": 7.689, "b": 10.864, "c": 11.987, "alpha": 93.35, "beta": 108.51, "gamma": 109.39}, "sites": [["N", "2i", 0.2405, 0.2322, 0.3826], ["N", "2i", 0.3669, 0.745, 0.8387], ["N", "2i", 0.4871, 0.2518, 0.7741], ["H", "2i", 0.076, 0.3, 0.717], ["H", "2i", 0.097, 0.252, 0.828], ["H", "2i", 0.149, 0.2444, 0.4075], ["H", "2i", 0.1922, 0.2089, 0.3032], ["H", "2i", 0.1966, 0.1481, 0.5734], ["H", "2i", 0.2013, 0.0398, 0.391], ["H", "2i", 0.2166, 0.756, 0.9474], ["H", "2i", 0.2216, 0.6559, 0.128], ["H", "2i", 0.2644, 0.5543, 0.9597], ["H", "2i", 0.2654, 0.6771, 0.7874], ["H", "2i", 0.3065, 0.0483, 0.5903], ["H", "2i", 0.3302, 0.5563, 0.1604], ["H", "2i", 0.3461, 0.3071, 0.4045], ["H", "2i", 0.3697, 0.82, 0.8119], ["H", "2i", 0.3761, 0.2653, 0.7702], ["H", "2i", 0.3886, 0.778, 0.3461], ["H", "2i", 0.4246, 0.1324, 0.433], ["H", "2i", 0.445, 0.8336, 0.0094], ["H", "2i", 0.4784, 0.1738, 0.7983], ["H", "2i", 0.4789, 0.7333, 0.8459], ["H", "2i", 0.4909, 0.6742, 0.3746], ["H", "2i", 0.4926, 0.6319, 0.0218], ["Bi", "1a", 0, 0, 0], ["Bi", "1g", 0, 0.5, 0.5], ["C", "2i", 0.2976, 0.1254, 0.4369], ["C", "2i", 0.3107, 0.1329, 0.5668], ["C", "2i", 0.3417, 0.6408, 0.1348], ["C", "2i", 0.3449, 0.7527, 0.9568], ["C", "2i", 0.3643, 0.6351, 0.0127], ["C", "2i", 0.4967, 0.2418, 0.6523], ["O", "2i", 0.1532, 0.2968, 0.7841], ["Cl", "2i", 0.0605, 0.4759, 0.2928], ["Cl", "2i", 0.136, 0.7679, 0.5321], ["Cl", "2i", 0.1717, 0.9916, 0.8346], ["Cl", "2i", 0.187, 0.2645, 0.0764], ["Cl", "2i", 0.3018, 0.9705, 0.1744], ["Cl", "2i", 0.3742, 0.5244, 0.6218]]}}, "values": {"formation_energy_eV_per_atom": -0.548, "energy_above_hull_meV_per_atom": 52, "cohesive_energy_eV_per_atom": 3.76, "band_gap_eV": 4.31, "gap_is_direct": false, "least_direct_gap_eV": 4.34, "density_g_per_cm3": 2.25, "volume_Å3_per_atom": 10.84, "magnetic_order": "none", "formation_energy_with_spin_orbit_eV_per_atom": -0.537, "band_gap_with_spin_orbit_eV": 3.25, "least_direct_gap_with_spin_orbit_eV": 3.29, "covalent_groups_of_non_metals_per_formula_unit": {"C6H20N3": 1, "H2O": 1}, "dimensions_of_bonding": 0, "is_polar": false, "nearest_neighbours_Å": {"H–O": 0.97, "N–H": 1.02, "H–C": 1.09, "H–Cl": 2.17, "Bi–Cl": 2.71}, "neighbours": {"N1 and N2": "3 H at 1.02 to 1.04 Å and 1 C at 1.49 to 1.50 Å", "N3": "2 H at 1.03 and 1.05 Å (106° apart) and 2 C at 1.49 Å (C–N–C 114°)", "H1 and H2": "1 O at 0.97 Å, facing 1 Cl at 2.29 to 2.33 Å (O–H···Cl 165 to 175°)", "H3, H13, H14, H19 and H20": "1 N at 1.03 to 1.04 Å, facing 1 Cl at 2.26 to 2.46 Å (N–H···Cl 129 to 167°)", "H4": "1 N at 1.02 Å, facing 1 Cl at 2.61 Å (N–H···Cl 121°)", "H5, H6, H7, H8, H9, H11, H12, H16, H17, H18, H21 and H22": "1 C at 1.09 to 1.10 Å", "H10": "1 N at 1.03 Å, facing 1 Cl at 2.17 Å (N–H···Cl 159°)", "H15": "1 N at 1.05 Å, facing 1 O at 1.72 Å (N–H···O 170°)", "Bi1 and Bi2": "6 Cl at 2.71 to 2.73 Å [BiCl₆ octahedron, angles 86 to 94°]", "C1, C3, C4 and C6": "2 H at 1.09 Å (108 to 109° apart), 1 N at 1.49 to 1.50 Å and 1 C at 1.51 to 1.52 Å (N–C–C 108 to 112°)", "C2 and C5": "2 H at 1.09 to 1.10 Å (107° apart) and 2 C at 1.51 to 1.52 Å (C–C–C 112 to 114°)", "O": "2 H at 0.97 Å (106° apart)", "Cl1, Cl2 and Cl6": "1 H at 2.17 to 2.32 Å (bonded to another atom) and 1 Bi at 2.71 Å", "Cl3": "2 H at 2.59 and 2.61 Å (bonded to other atoms) and 1 Bi at 2.72 Å", "Cl4 and Cl5": "2 H at 2.33 to 2.46 Å (bonded to other atoms) and 1 Bi at 2.71 to 2.73 Å"}, "lowest_mixture_of_other_formulas": [{"formula": "NH4Cl", "space_group": "P-43m", "share_of_atoms": 0.462, "formation_energy_eV_per_atom": -0.706, "structure_is_from": "the Materials Project"}, {"formula": "CH4", "space_group": "I-43m", "share_of_atoms": 0.256, "formation_energy_eV_per_atom": -0.258, "structure_is_from": "the Materials Project"}, {"formula": "C", "share_of_atoms": 0.103}, {"formula": "BiCl3·6H2O", "space_group": "P2/c", "share_of_atoms": 0.094, "formation_energy_eV_per_atom": -1.103, "structure_is_by_analogy": true}, {"formula": "BiCl3", "space_group": "Cmc2_1", "share_of_atoms": 0.086, "formation_energy_eV_per_atom": -1.23, "structure_is_from": "our own calculations"}], "energy_above_that_mixture_meV_per_atom": 52}, "measured": ["Measured at an unlisted temperature: a = 7.689 Å, b = 10.864 Å, c = 11.987 Å, α = 93.35°, β = 108.51° and γ = 109.39° (Elfaleh et al., Acta Crystallographica E, 2013; COD 2238917). The relaxed volume is 4.0% smaller. In the measured cell, the relaxed fractional coordinates put every atom but H within 0.28 Å of its measured place, and every H within 0.76 Å. A measured place of H is often rough, above all where it was found with X-rays, which hardly see H and put it too near the atom that it is bonded to.", "Measured: volume 11.29 Å³/atom (296 K, diffraction)."], "notes_on_the_results": {"notes": ["The strongest bonds, judged by their lengths, form separate C₆H₂₀N₃, BiCl₆ and H₂O groups, and the shortest contact between those is H–O at 1.72 Å. Between atoms other than H it is N–O at 2.76 Å.", "Started from a learned potential's guess instead, DFT ends with 56 of the 78 atoms over 0.15 Å from the places that are given, by up to 0.74 Å for H, in a cell that is strained by up to 2%. That is 29 meV lower for all 78 atoms together.", "The formation energy is relative to N₂ molecules, H₂ molecules, rhombohedral Bi, graphite, O₂ molecules and Cl₂ molecules.", "No moments survive from a start with parallel spins.", "The band gap is indirect, from a point near k = (0.33, 0.07, −0.29) to the zone-boundary point k = (0, 0.5, −0.5). The least direct gap lies at Γ. Here k is in the reciprocal axes of the conventional cell."]}, "run_times": {"relaxation_and_ground_state": ["The learned potential PET-MAD, first guess at the structure, which DFT may not use (78 atoms): 63 s on 4 vCPUs (AMD EPYC).", "Our DFT code, r²SCAN+rVV10 single point, 3 runs (78 atoms, 12 k-points): from 10 s to 34 s (both of those: spin-polarised) on 16 vCPUs, summing to 62 s.", "Our DFT code, r²SCAN+rVV10 relaxation, 6 runs (78 atoms): from 12 s (12 k-points, 5 steps) to 55 s (60 k-points, 2 steps) on 16 vCPUs, summing to 3.4 min.", "Our DFT code, r²SCAN+rVV10 single point with band energies, 2 runs (78 atoms, 12 k-points): 42 s (bands at 53 k-points) and 1.8 min (bands at 83 k-points) on 16 vCPUs (Intel Xeon).", "Our DFT code, r²SCAN+rVV10+SOC single point with band energies, 2 runs (78 atoms, 12 k-points): 25 s (with a search for the band edges over many further k-points) and 51 s (bands at 12 k-points) on 16 vCPUs.", "Together these used 2.2 vCPU-hours."]}}